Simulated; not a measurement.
{"formula": "Sr2CoHfO6", "space_group": "Fm-3m", "property": "relaxed structure and formation energy", "method": {"name": "r²SCAN+U (U = 2.3 eV on Co)", "program": "dft", "known_error": "On oxides and halides with a U in our tests, it missed measured formation enthalpies by 0.03 eV per atom and volumes by 1% on average. Its competing phases and elements may have used any of our builds. Put on one zero, their energies agreed within 0.13 meV per atom in nine of ten, but about one magnetic run in fifty ended in another state."}, "notes": ["A learned potential took the relaxation's first steps, and DFT finished it. No distortion of lower symmetry was looked for, except any that an order of spins or orbitals brings, so the crystal may be unstable against one.", "The values with spin–orbit coupling rest on a further run, with no atom moved and the spins started along c. All the others leave it out.", "The hull is built from a list of measured and predicted phases of these elements, in the same method. Most of those were relaxed by a learned potential and then loosely by DFT, which in a few left the potential's cell as it was.", "The energies of the metals with a U, and of O₂, F₂ and Cl₂, each have a shift that is fitted to measured formation enthalpies.", "The formation energy is relative to fcc Sr (ferromagnetic in r²SCAN, unlike the real metal; the moments lower that metal by about 8 meV per Sr atom), Co's fitted energy, hcp Hf and O₂'s fitted energy.", "Our list of phases has no other structure of this formula, so none was compared.", "The relaxed crystal is itself among the listed phases, one from the Materials Project.", "Its gap is called direct or indirect in the zone of the magnetic cell, which is twice as large as the crystal's primitive cell and folds its bands.", "In our tests on oxides, the gap in r²SCAN with a U missed measured ones by 0.5 eV on average, and was about as often too wide as too narrow.", "r²SCAN+U can choose the wrong magnetic order, or give one to a crystal that really has none."], "caution": "Some of these results are doubtful; see the notes after them.", "values": {"formation_energy_eV_per_atom": -2.803, "energy_above_hull_meV_per_atom": 41, "band_gap_eV": 1.31, "gap_is_direct": true, "least_direct_gap_eV": 1.31, "density_g_per_cm3": 7.01, "volume_Å3_per_atom": 12.04, "magnetic_order": "antiferromagnetic", "kind_of_order_is_decided_in_this_method": true, "net_moment_μB_per_formula_unit": 0.0, "formation_energy_with_spin_orbit_eV_per_atom": -2.803, "band_gap_with_spin_orbit_eV": 1.3, "dimensions_of_bonding": 3, "is_polar": false, "nearest_neighbours_Å": {"Co–O": 1.87, "Hf–O": 2.05, "Sr–O": 2.77}, "neighbours": {"Sr": "12 O at 2.77 Å [SrO₁₂ cuboctahedron]", "Co": "6 O at 1.87 Å [CoO₆ octahedron]", "Hf": "6 O at 2.05 Å [HfO₆ octahedron]", "O": "1 Co at 1.87 Å, 1 Hf at 2.05 Å (Co–O–Hf 180°) and 4 Sr at 2.77 Å"}, "shortest_distances_of_other_pairs_Å": {"Sr–Co": 3.39, "Sr–Hf": 3.39, "Sr–Sr": 3.92, "Co–Hf": 3.92}, "lowest_mixture_of_other_formulas": [{"formula": "SrHfO3", "space_group": "Pnma", "share_of_atoms": 0.5, "formation_energy_eV_per_atom": -3.741, "structure_is_from": "the Materials Project"}, {"formula": "Sr6Co5O15", "space_group": "R3", "share_of_atoms": 0.236, "formation_energy_eV_per_atom": -2.112, "structure_is_from": "the Materials Project"}, {"formula": "SrCo3O6", "space_group": "C2", "share_of_atoms": 0.182, "formation_energy_eV_per_atom": -1.619, "structure_is_by_analogy": true}, {"formula": "SrO2", "space_group": "C2/c", "share_of_atoms": 0.082, "formation_energy_eV_per_atom": -2.196, "structure_is_from": "OQMD"}], "energy_above_that_mixture_meV_per_atom": 41}, "structure": {"cell": {"a": 7.839}, "sites": [["Sr", "8c", 0.25, 0.25, 0.25], ["Co", "4a", 0, 0, 0], ["Hf", "4b", 0.5, 0.5, 0.5], ["O", "24e", 0.2391, 0, 0]], "relaxed_in": "r²SCAN+U (U = 2.3 eV on Co)", "before_relaxation": {"source": "a calculated one from the Alexandria database", "space_group": "Fm-3m", "cell": {"a": 7.901}, "sites": [["Sr", "8c", 0.25, 0.25, 0.25], ["Co", "4a", 0, 0, 0], ["Hf", "4b", 0.5, 0.5, 0.5], ["O", "24e", 0.24, 0, 0]]}}, "notes_on_the_results": {"notes": ["Through its 12 O, Sr shares faces with 6 Sr, 4 Co and 4 Hf, and corners with 12 Sr. Through its 6 O, Co shares faces with 8 Sr, and corners with 6 Hf. Through its 6 O, Hf shares faces with 8 Sr, and corners with 6 Co.", "The SrO₂ in the mixture lies 9 meV per atom below a measured form, which is in space group I4/mmm (COD 1010114).", "Occupations of the d shells' natural orbitals, out of 1 for each spin, with U = 2.3 eV on Co: Co, majority 1.00 × 3, 0.52 × 2 and minority 0.99 × 2, 0.40 × 2, 0.21.", "The electrons with a U may settle in several states, and this is the lowest that a search found in this cell. The orbitals with a U have less symmetry than the starting structure, and the atoms were free to follow."]}, "run_times": {"relaxation_and_ground_state": ["The learned potential PET-OMat, first guess at the structure, which DFT may not use (10 atoms): 8 s on 4 vCPUs (Intel Xeon).", "r²SCAN+U single point, 16 runs: from 6 s (10 atoms, 4×4×4 k-mesh, light settings) to 37 s (10 atoms, 6×6×6 k-mesh, spin-polarised, light settings) on 4 vCPUs (Intel Xeon), summing to 5.1 min.", "r²SCAN+U single point, 4 runs (spin-polarised): from 24 s (20 atoms, 108 k-points, light settings) to 84 s (20 atoms, 360 k-points) on 16 vCPUs, summing to 3.2 min.", "r²SCAN+U search for the lowest filling of the orbitals, 3 runs (spin-polarised, light settings): from 19 s (20 atoms, 15 k-points) to 4.2 min (10 atoms, 16 k-points) on 4 vCPUs (Intel Xeon), summing to 8.4 min.", "r²SCAN+U single point, 2 runs (10 atoms, 4×4×4 k-mesh, spin-polarised): 17 s each on 4 vCPUs (Intel Xeon).", "r²SCAN+U relaxation, 2 runs (10 atoms, 4×4×4 k-mesh, spin-polarised, 5 steps): 15 to 22 s each on 4 vCPUs (Intel Xeon).", "r²SCAN+U relaxation, 7 runs (spin-polarised): from 7 s (10 atoms, 400 k-points, 2 steps) to 4.7 min (20 atoms, 150 k-points, 24 steps) on 16 vCPUs, summing to 9.6 min.", "r²SCAN+U single point with band energies, 2 runs (20 atoms, 200 k-points, spin-polarised): 18 s (bands at 78 k-points) and 19 s (bands at 5 k-points) on 16 vCPUs (AMD EPYC).", "r²SCAN+U single point with band energies (20 atoms, 24 k-points, bands at 9 k-points, spin-polarised): 27 s on 4 vCPUs (Intel Xeon).", "r²SCAN+U+SOC single point with band energies (20 atoms, 24 k-points, bands at 9 k-points): 19 s on 16 vCPUs (AMD EPYC).", "Together these used 4.7 vCPU-hours."]}}